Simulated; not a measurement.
{"formula": "NiSbO2", "space_group": "C222_1", "property": "relaxed structure and formation energy", "method": {"name": "r²SCAN+U (U = 2.4 eV on Ni)", "program": "dft", "known_error": "On oxides and halides with a U in our tests, it missed measured formation enthalpies by 0.03 eV per atom and volumes by 1% on average. Its competing phases and elements may have used any of our builds. Put on one zero, their energies agreed within 0.13 meV per atom in nine of ten, but about one magnetic run in fifty ended in another state."}, "notes": ["A learned potential took the relaxation's first steps, and DFT finished it. No distortion of lower symmetry was looked for, except any that an order of spins or orbitals brings, so the crystal may be unstable against one.", "The values with spin–orbit coupling rest on a further run, with no atom moved and the spins started along c. All the others leave it out.", "The hull is built from a list of measured and predicted phases of these elements, in the same method. Most of those were relaxed by a learned potential and then loosely by DFT, which in a few left the potential's cell as it was.", "The energies of the metals with a U, and of O₂, F₂ and Cl₂, each have a shift that is fitted to measured formation enthalpies.", "The formation energy is relative to Ni's fitted energy, rhombohedral Sb and O₂'s fitted energy.", "Our list of phases has no other structure of this formula, so none was compared.", "Its gap is called direct or indirect in the zone of the magnetic cell, which is twice as large as the crystal's primitive cell and folds its bands.", "In our tests on oxides, the gap in r²SCAN with a U missed measured ones by 0.5 eV on average, and was about as often too wide as too narrow.", "r²SCAN+U can choose the wrong magnetic order, or give one to a crystal that really has none."], "caution": "Some of these results are doubtful; see the notes after them.", "values": {"formation_energy_eV_per_atom": -0.972, "energy_above_hull_meV_per_atom": 295, "band_gap_eV": 0.37, "gap_is_direct": true, "least_direct_gap_eV": 0.37, "density_g_per_cm3": 6.35, "volume_Å3_per_atom": 13.9, "magnetic_order": "antiferromagnetic", "kind_of_order_is_decided_in_this_method": true, "net_moment_μB_per_formula_unit": 0.0, "formation_energy_with_spin_orbit_eV_per_atom": -0.963, "band_gap_with_spin_orbit_eV": 0.36, "dimensions_of_bonding": 3, "is_polar": false, "nearest_neighbours_Å": {"Sb–O": 2.0, "Ni–O": 2.04}, "neighbours": {"Ni": "4 O (2 at 2.04 and 2 at 2.11 Å), 2 Ni at 2.49 Å and 2 Sb at 2.88 Å [NiO₄ square, angles 80 to 102°]", "Sb": "4 O (2 at 2.00 and 2 at 2.26 Å, the nearest two 85° apart) and 2 Ni at 2.88 Å [SbO₄, with angles of 85, 89, 90 and 179°]", "O": "2 Sb at 2.00 and 2.26 Å and 2 Ni at 2.04 and 2.11 Å"}, "shortest_distances_of_other_pairs_Å": {"Sb–Sb": 3.76}, "lowest_mixture_of_other_formulas": [{"formula": "NiSb2O4", "space_group": "P4_2/mbc", "share_of_atoms": 0.875, "formation_energy_eV_per_atom": -1.448, "structure_is_from": "the Materials Project"}, {"formula": "Ni", "share_of_atoms": 0.125}], "energy_above_that_mixture_meV_per_atom": 295}, "structure": {"cell": {"a": 5.193, "b": 8.673, "c": 4.936}, "sites": [["Ni", "4b", 0, 0.0191, 0.25], ["Sb", "4b", 0, 0.6636, 0.25], ["O", "8c", 0.1548, 0.1669, 0.9713]], "relaxed_in": "r²SCAN+U (U = 2.4 eV on Ni)", "before_relaxation": {"source": "a calculated one from the Alexandria database", "space_group": "C222_1", "cell": {"a": 5.251, "b": 8.823, "c": 4.969}, "sites": [["Ni", "4b", 0, 0.0196, 0.25], ["Sb", "4b", 0, 0.667, 0.25], ["O", "8c", 0.1587, 0.1655, 0.9702]]}}, "notes_on_the_results": {"notes": ["Through its 4 O, Ni shares edges with 2 Ni and 1 Sb, and corners with 6 Sb. Through its 4 O, Sb shares an edge with 1 Ni, and corners with 6 Ni and 4 Sb (Sb–O–Sb 131°).", "The lowest calculated mixture of competing phases rests on the fitted energy of Ni, with which that metal's compounds are usually off by 0.1 eV for each of its atoms, and seldom by over 0.3. Alloys and other metal-rich compounds of Ni are left out in r²SCAN+U, and one of them might lower the mixture.", "Occupations of the d shells' natural orbitals, out of 1 for each spin, with U = 2.4 eV on Ni: Ni, majority 0.99 × 2, 0.98 × 2, 0.94 and minority 0.99, 0.97 × 2, 0.80, 0.11.", "The electrons with a U may settle in several states, and this is the lowest that a search found in this cell.", "Spin–orbit coupling changes the gap by at most a third, and on average narrows the direct gaps by under a third of the least one, so the bands are taken not to be inverted by it."]}, "run_times": {"relaxation_and_ground_state": ["The learned potential PET-OMat, first guess at the structure, which DFT may not use (8 atoms): 12 s on 4 vCPUs (AMD EPYC).", "r²SCAN+U single point, 23 runs: from 7 s (8 atoms, 180 k-points, light settings) to 28 s (16 atoms, 80 k-points, spin-polarised, light settings) on 4 vCPUs, summing to 6.9 min.", "r²SCAN+U single point, 11 runs (spin-polarised): from 8 s (16 atoms, 96 k-points, light settings) to 32 s (16 atoms, 420 k-points) on 16 vCPUs (AMD EPYC), summing to 2.8 min.", "r²SCAN+U search for the lowest filling of the orbitals, 3 runs (spin-polarised, light settings): from 8 s to 41 s (both of those: 8 atoms, 3×3×3 k-mesh) on 4 vCPUs (AMD EPYC), summing to 62 s.", "r²SCAN+U relaxation, 2 runs (spin-polarised): 23 s (8 atoms, 360 k-points, 8 steps) and 55 s (16 atoms, 420 k-points, 5 steps) on 16 vCPUs (AMD EPYC).", "r²SCAN+U single point with band energies, 3 runs (16 atoms, spin-polarised): from 13 s (60 k-points, bands at 12 k-points) to 99 s (420 k-points, bands at 177 k-points) on 16 vCPUs (AMD EPYC), summing to 2.3 min.", "r²SCAN+U+SOC single point with band energies, 2 runs (16 atoms, 60 k-points): 30 s (with a search for the band edges over many further k-points) and 37 s (bands at 12 k-points) on 16 vCPUs (AMD EPYC).", "Together these used 2.5 vCPU-hours."]}}